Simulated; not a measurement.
{"formula": "Na3AlAs2", "space_group": "Ibam", "property": "relaxed structure and formation energy", "method": {"name": "r²SCAN", "program": "dft", "known_error": "On compounds other than oxides and halides in our tests, it missed measured formation enthalpies by 0.06 eV per atom and volumes by 1.6% on average. Its competing phases and elements may have used one too. Put on one zero, their energies agreed within 0.13 meV per atom in nine of ten, but about one magnetic run in fifty ended in another state."}, "notes": ["A learned potential took the relaxation's first steps, and DFT finished it. No distortion of lower symmetry was looked for, except any that an order of spins or orbitals brings, so the crystal may be unstable against one.", "The hull is built from a list of measured and predicted phases of these elements, in the same method. Most of those were relaxed by a learned potential and then loosely by DFT, which in a few left the potential's cell as it was.", "A label such as Na1 counts that element's sites, in the structure's order.", "The formation energy is relative to bcc Na, fcc Al and black As (not its usual form).", "Our list of phases has no other structure of this formula, so none was compared.", "The gap in r²SCAN is typically 20 to 30% too narrow, by our tests."], "values": {"formation_energy_eV_per_atom": -0.662, "energy_above_hull_meV_per_atom": 0, "cohesive_energy_eV_per_atom": 2.76, "band_gap_eV": 1.5, "gap_is_direct": false, "least_direct_gap_eV": 1.63, "density_g_per_cm3": 2.82, "volume_Å3_per_atom": 24.08, "magnetic_order": "none", "dimensions_of_bonding": 3, "is_polar": false, "nearest_neighbours_Å": {"Al–As": 2.51, "Na–As": 2.92}, "neighbours": {"Na1": "4 As at 2.93 Å [NaAs₄ tetrahedron, angles 91 to 122°]", "Na2": "4 As (1 at 2.92, 1 at 2.94 and 2 at 3.29 Å) and 2 Al at 3.27 Å [NaAs₄, with angles of 83, 109, 128 and 139°]", "Al": "4 As at 2.51 Å and 2 Al at 3.08 Å [AlAs₄ tetrahedron, angles 104 to 113°]", "As": "2 Al at 2.51 Å (76° apart) and 6 Na at 2.92 to 3.29 Å"}, "shortest_distances_of_other_pairs_Å": {"Na–Na": 3.08}, "lowest_mixture_of_other_formulas": [{"formula": "Na3Al2As3", "space_group": "Cmcm", "share_of_atoms": 0.667, "formation_energy_eV_per_atom": -0.654, "structure_is_by_analogy": true}, {"formula": "Na3As", "space_group": "P6_3/mmc", "share_of_atoms": 0.333, "formation_energy_eV_per_atom": -0.551, "structure_is_from": "the Materials Project"}], "energy_above_that_mixture_meV_per_atom": -42}, "measured": ["Measured: density 2.8 g/cm³ (orthorhombic, calculated from lattice parameters, X-ray)."], "structure": {"cell": {"a": 6.903, "b": 13.597, "c": 6.158}, "sites": [["Na", "4a", 0, 0, 0.25], ["Na", "8j", 0.1899, 0.3114, 0], ["Al", "4b", 0.5, 0, 0.25], ["As", "8j", 0.2018, 0.6037, 0]], "relaxed_in": "r²SCAN", "before_relaxation": {"source": "a calculated one from the Materials Project", "space_group": "Ibam", "cell": {"a": 6.928, "b": 13.542, "c": 6.158}, "sites": [["Na", "4a", 0, 0, 0.25], ["Na", "8j", 0.186, 0.3106, 0], ["Al", "4b", 0.5, 0, 0.25], ["As", "8j", 0.202, 0.6035, 0]]}}, "notes_on_the_results": {"notes": ["Through its 4 As, Na1 shares edges with 2 Na and 2 Al, and corners with 16 Na (Na–As–Na 72 to 147°) and 4 Al. Through its 4 As, Na2 shares edges with 4 Na and 2 Al, and corners with 12 Na (Na–As–Na 72 to 147°) and 4 Al. Through its 4 As, Al shares edges with 6 Na and 2 Al, and corners with 12 Na.", "The relaxed crystal is itself among the listed phases, one from the Materials Project, and the Materials Project or the COD lists a sample in its space group.", "No moments survive from a start with parallel spins.", "The band gap is indirect, from a point near k = (0, 0, 0.5) to Γ. The least direct gap lies at Γ. Here k is in the reciprocal axes of the conventional cell."]}, "run_times": {"relaxation_and_ground_state": ["r²SCAN single point, 2 runs (12 atoms): 12 s (128 k-points) and 14 s (32 k-points, spin-polarised) on 4 vCPUs (Intel Xeon 6975P-C).", "r²SCAN relaxation (12 atoms, 32 k-points, 5 steps): 7 s on 4 vCPUs (Intel Xeon 6975P-C).", "r²SCAN single point with band energies, 3 runs (12 atoms, 32 k-points): from 5 s (bands at 15 k-points) to 10 s (bands at 60 k-points) on 4 vCPUs, summing to 24 s.", "Together these used 3.8 vCPU-minutes."]}}